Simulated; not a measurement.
{"formula": "Sr3Zn2Al3", "space_group": "Cmcm", "property": "relaxed structure and formation energy", "method": {"name": "r²SCAN", "program": "dft", "known_error": "On alloys and other crystals with few anions or none in our tests, it missed measured formation enthalpies by 0.05 eV per atom and volumes by 1.5% on average. Its competing phases and elements may have used any of our builds. Put on one zero, their energies agreed within 0.13 meV per atom in nine of ten, but about one magnetic run in fifty ended in another state."}, "notes": ["A learned potential took the relaxation's first steps, and DFT finished it. No distortion of lower symmetry was looked for, except any that an order of spins or orbitals brings, so the crystal may be unstable against one.", "The hull is built from a list of measured and predicted phases of these elements, in the same method. Most of those were relaxed by a learned potential and then loosely by DFT, which in a few left the potential's cell as it was.", "The states at the Fermi level are averaged over about 0.1 eV.", "A label such as Sr1 counts that element's sites, in the structure's order.", "The formation energy is relative to fcc Sr (ferromagnetic in r²SCAN, unlike the real metal; the moments lower that metal by about 8 meV per Sr atom), hcp Zn and fcc Al.", "Our list of phases has no other structure of this formula, so none was compared."], "structure": {"cell": {"a": 4.253, "b": 11.976, "c": 16.848}, "sites": [["Sr", "4c", 0, 0.1618, 0.25], ["Sr", "8f", 0, 0.4593, 0.1053], ["Zn", "8f", 0, 0.2472, 0.6145], ["Al", "4c", 0, 0.8699, 0.25], ["Al", "8f", 0, 0.1872, 0.0328]], "relaxed_in": "r²SCAN", "before_relaxation": {"source": "a calculated one from the Alexandria database", "space_group": "Cmcm", "cell": {"a": 4.283, "b": 11.942, "c": 16.98}, "sites": [["Sr", "4c", 0, 0.1635, 0.25], ["Sr", "8f", 0, 0.4608, 0.106], ["Zn", "8f", 0, 0.2473, 0.6151], ["Al", "4c", 0, 0.8735, 0.25], ["Al", "8f", 0, 0.1854, 0.0326]]}}, "values": {"formation_energy_eV_per_atom": -0.257, "energy_above_hull_meV_per_atom": 24, "cohesive_energy_eV_per_atom": 2.65, "band_gap_eV": 0.0, "states_at_fermi_level_per_eV_per_atom": 0.56, "unenhanced_sommerfeld_coefficient_mJ_per_K2_per_mol_of_atoms": 1.32, "density_g_per_cm3": 3.67, "volume_Å3_per_atom": 26.82, "magnetic_order": "none", "dimensions_of_bonding": 3, "is_polar": false, "nearest_neighbours_Å": {"Zn–Al": 2.58, "Sr–Zn": 3.27, "Sr–Al": 3.28}, "neighbours": {"Sr1": "5 Al (2 at 3.28, 1 at 3.50 and 2 at 3.67 Å), 4 Zn at 3.30 Å and 4 Sr at 4.04 Å", "Sr2": "3 Zn (2 at 3.27 and 1 at 3.52 Å), 7 Al at 3.41 to 3.67 Å and 3 Sr (1 at 3.68 and 2 at 4.04 Å)", "Zn": "4 Al (1 at 2.58, 2 at 2.65 and 1 at 2.68 Å) and 5 Sr (2 at 3.27, 2 at 3.30 and 1 at 3.52 Å)", "Al1": "2 Zn at 2.68 Å (117° apart) and 7 Sr (2 at 3.28, 4 at 3.41 and 1 at 3.50 Å)", "Al2": "3 Zn (1 at 2.58 and 2 at 2.65 Å), 2 Al at 2.83 Å and 6 Sr (1 at 3.48, 2 at 3.61 and 3 at 3.67 Å)"}, "lowest_mixture_of_other_formulas": [{"formula": "Sr2Zn2Al", "space_group": "Immm", "share_of_atoms": 0.417, "formation_energy_eV_per_atom": -0.257, "structure_is_from": "Alexandria"}, {"formula": "Sr4Al5", "space_group": "P6_3/mmc", "share_of_atoms": 0.375, "formation_energy_eV_per_atom": -0.282, "structure_is_by_analogy": true}, {"formula": "SrZn2Al2", "space_group": "I4/mmm", "share_of_atoms": 0.208, "formation_energy_eV_per_atom": -0.329, "structure_is_by_analogy": true}], "energy_above_that_mixture_meV_per_atom": 24}, "notes_on_the_results": {"notes": ["No moments survive from a start with parallel spins."]}, "run_times": {"relaxation_and_ground_state": ["The learned potential PET-MAD, first guess at the structure, which DFT may not use (16 atoms): 9 s on 4 vCPUs (AMD EPYC).", "r²SCAN single point, 2 runs (16 atoms): 28 s (96 k-points, light settings) and 57 s (24 k-points, spin-polarised) on 4 vCPUs (Intel Xeon).", "r²SCAN single point, 2 runs (16 atoms): 12 s (96 k-points, spin-polarised, light settings) and 13 s (216 k-points) on 16 vCPUs (AMD EPYC).", "r²SCAN relaxation (16 atoms, 108 k-points, 5 steps): 17 s on 16 vCPUs (AMD EPYC).", "r²SCAN single point with band energies (16 atoms, 120 k-points, bands at 112 k-points): 17 s on 16 vCPUs (AMD EPYC).", "Together these used 22 vCPU-minutes."]}}